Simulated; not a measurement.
{"formula": "Fr2LiPuI6", "space_group": "Fm-3m", "property": "magnetic ground state among collinear orders", "method": {"name": "r²SCAN+rVV10", "program": "dft", "known_error": "On compounds of Ce, Yb and the actinides in our tests, it told rightly whether a magnet has a net moment or is an antiferromagnet in 29 of 41, and gave moments to 30 of 43 that have no magnetic order."}, "notes": ["The moments are spins alone, and a site's is that within a sphere whose radius is about 0.4 of its atom's shortest bond.", "The values with spin–orbit coupling rest on a further run, with no atom moved and the spins started along c. All the others leave it out. A small change in an actinide's spin doesn't show that the coupling matters little.", "Nearly all the compounds of Fr from which the hull is built are copies of like elements' compounds, so a missing competing phase is likelier than usual.", "A partly filled 5f shell has several states in r²SCAN, and a calculation can end in one that is up to 0.1 eV per atom above the lowest, with another gap and another ranking of the magnetic orders.", "The moments on plutonium are the spins alone, without the orbital moment, which opposes the spin and is usually as large or larger. The real moments on plutonium, and their order, may be quite different, or they may vanish. With five 5f electrons plutonium's real moment is about 1 μB at most, and with six it is zero, so a larger spin here doesn't mean a larger real moment.", "r²SCAN puts the filled 5f levels of plutonium too high and the empty ones too low, so the real gap may be much wider than r²SCAN's, as it was by 1.5 to 2 eV in our tests of three dioxides.", "With spin–orbit coupling a gap in r²SCAN+rVV10 is usually too narrow, so it needn't be nearer the real one than the gap without."], "caution": "Some of these results are doubtful; see the notes after them.", "structure": {"cell": {"a": 12.006}, "sites": [["Fr", "8c", 0.25, 0.25, 0.25], ["Li", "4a", 0, 0, 0], ["Pu", "4b", 0.5, 0.5, 0.5], ["I", "24e", 0.2448, 0, 0]], "relaxed_in": "r²SCAN+rVV10", "starting_structure": "a guess, made by putting other elements into another crystal's structure, with its cell estimated from like compounds, by learned potentials and a fit to DFT's volumes"}, "values": {"magnetic_order": "antiferromagnetic", "kind_of_order_is_decided_in_this_method": false, "net_moment_μB_per_formula_unit": 0.0, "site_moments_μB": {"Pu": [4.91, -4.91]}, "with_spin_orbit": {"sizes_of_spin_moments_μB": {"Pu": 4.73}}, "without_it_on_the_same_k_points": {"sizes_of_spin_moments_μB": {"Pu": 4.91}}, "list_of_orders": [{"order": "parallel spins", "energy_meV_per_magnetic_atom": 0}, {"order": "the ground state's order (spins opposed in half of the Pu–Pu pairs at 8.46 Å)", "energy_meV_per_magnetic_atom": 0.7}, {"order": "spins opposed in all of the Pu–Pu pairs at 8.46 Å", "energy_meV_per_magnetic_atom": 1.2}]}, "ground_state": {"method": "r²SCAN+rVV10", "program": "dft", "energy_above_hull_meV_per_atom": 0}, "notes_on_the_results": {"notes": ["By their coarse meshes of k-points, the list's energies can be several meV off.", "The magnetic order is undecided, since the orders that were compared may have ended in different structures or states. The values are for the one that ends lowest. Spins are opposed in 2/3 of the Pu–Pu pairs at 8.49 Å and in none at 12.01 Å. The spins form alternating (100) layers, 6.0 Å apart. With its spins parallel, the net moment is 5.00 μB per formula unit, which counts the spin outside the spheres too.", "This is the lowest state found from ten collinear starts. The list's distances and energies, per Pu, are from rougher runs with fewer k-points, on one structure close to the final one. With the full k-points, this state lies 18.6 meV per Pu below parallel spins.", "The starting structure's symmetry leaves electrons in a partly filled degenerate level, so strains that split it were tried too, and led to this state. Parallel spins weren't found with the same distortion, so the small difference between the two may hold more than a coupling of the spins.", "Spin–orbit coupling, which the search of orders leaves out, splits an f shell's levels by itself, so the real crystal may gain nothing by distorting.", "A distortion to a lower symmetry shifts atoms by up to 0.01 Å, which is averaged out in the structure that is given.", "The spins lie far apart for so large a coupling. So the final difference probably comes from a distortion or a state that only one of the orders reached.", "The ground state's band edges weren't searched for again with spin–orbit coupling, so its gap with that may be too wide."]}}